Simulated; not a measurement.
{"formula": "Nb2MoO8", "space_group": "P1", "property": "point defect", "of": {"defect": "interstitial Mo"}, "method": {"name": "r²SCAN supercell at one k-point, searched from several starting structures in PBEsol, relaxed in VASP, given its energies by single points in our DFT code, corrected for its size, and set against HSE06's band edges", "program": "VASP 6.6.1 for the supercells' structures, with our DFT code for their energies, our DFT code for the band edges and the permittivity, and pydefect 0.10.1 for the correction", "known_error": "This sort of defect wasn't checked systematically, but donors' levels deeper than 0.1 eV were 0.4 eV from measured ones on average, and anion vacancies' 0.6 eV; formation energies were 0.5 eV off for Schottky and Frenkel pairs, nearly all in halides, and a like calculation of neutral oxygen vacancies was 0.8 eV off. All those tests but the oxygen vacancies' had VASP's energies for the supercells, and not our DFT code's. The cells weren't relaxed again in our DFT code, which would usually change the energies only slightly. A capture's relaxation and emission peak are more sensitive to that."}, "notes": ["Charges from +6 to +2 were calculated, in a supercell of 88 atoms whose images lie 11.1 Å apart. There, at one mean-value k-point, away from Γ, VASP relaxed 14 defect structures with PBEsol, and then, with r²SCAN, the best at each charge that the defect held. A relaxation stops, often at its first step in the second functional, once it is predicted to gain under 4 meV more in the first or 8 meV in the second, and that gain is counted. One that runs out of steps may have up to 50 meV left. The size correction (after Kumagai and Oba) uses a static permittivity of 11 to 36 by axis.", "The remaining notes are on the crystal's structure and ground state.", "The gap in r²SCAN is typically 20 to 30% too narrow, by our tests."], "caution": "Some of these results are doubtful; see the notes after them.", "values": {"host_band_gap_eV": 3.29, "stable_charges": null, "transition_levels": [{"charges": "+6/+5", "above_valence_band_eV": null, "below_conduction_band_eV": null}, {"charges": "+5/+4", "above_valence_band_eV": 2.03, "below_conduction_band_eV": 1.27}, {"charges": "+4/+3", "above_valence_band_eV": null, "below_conduction_band_eV": null}, {"charges": "+3/+2", "above_valence_band_eV": null, "below_conduction_band_eV": null}, {"charges": "+2/+1", "above_valence_band_eV": null, "below_conduction_band_eV": null}], "formation_energy_with_fermi_level_at_valence_band_top_eV": {"+6": null, "+5": -8.13, "+4": -6.1, "+3": null, "+2": null, "+1": null}, "formation_energy_with_fermi_level_in_mid_gap_eV": null, "growth_for_these_energies": {"favours_the_defect": "most", "chemical_potentials_from_elements_at_0_K_eV": {"Mo": -4.62}, "in_equilibrium_with": ["the phases into which the crystal would decompose, in its place", "solid MoO₃ from the Materials Project", "solid Mo₉O₂₆ from the Materials Project"]}, "opposite_growth": {"chemical_potentials_from_elements_at_0_K_eV": {"Mo": -4.98}, "in_equilibrium_with": ["the phases into which the crystal would decompose, in its place", "O₂ gas at 1000 K and 1 bar", "solid MoO₃ from the Materials Project"], "adds_to_formation_energy_eV": 0.36}, "unpaired_electrons": {"+6": 0, "+5": 1, "+4": 0, "+3": null, "+2": 0}}, "structure": {"cell": {"a": 3.855, "b": 3.982, "c": 10.274, "alpha": 89.59, "beta": 79.19, "gamma": 89.85}, "sites": [["Nb", "1a", 0, 0, 0], ["Nb", "1a", 0.3686, 0.1323, 0.2625], ["Mo", "1a", 0.2764, 0.1532, 0.6317], ["O", "1a", 0.1059, 0.0658, 0.8135], ["O", "1a", 0.238, 0.5828, 0.6315], ["O", "1a", 0.2877, 0.0742, 0.4492], ["O", "1a", 0.3681, 0.5784, 0.2603], ["O", "1a", 0.4761, 0.0607, 0.0486], ["O", "1a", 0.7226, 0.0939, 0.6315], ["O", "1a", 0.8936, 0.072, 0.2135], ["O", "1a", 0.9983, 0.5542, 0.0014]], "relaxed_in": "r²SCAN", "starting_structure": "a calculated one from the Alexandria database"}, "ground_state": {"method": "r²SCAN", "program": "our DFT code", "energy_above_hull_meV_per_atom": 14, "magnetic_order": "none"}, "notes_on_the_results": {"notes": ["Aligned by the mean electrostatic potential, HSE06's valence-band top lies 0.69 eV below r²SCAN's, and its conduction-band bottom 0.30 eV above r²SCAN's, whose gap is 2.30 eV with the supercell's settings. Unless it is said below, a deep level stays put while those edges move, so its depth changes by that edge's shift.", "The formation energies and levels are from single points in our DFT code with r²SCAN, at the same k-point, on the structures that VASP relaxed: the perfect cell's and the defect's at charges of +6, +5, +4, +3 and +2. The elements' energies are our DFT code's too, as the chemical potentials are. The structures, the spins, the orbitals that decide which states count, the band masses and the relaxation that follows a capture are VASP's. So are r²SCAN's own gap and band edges above, and the energy by which the perfect crystal traps a carrier, which therefore compares only roughly with the energies here.", "The level (+2/+1) isn't settled: at a charge of +1, its electron might trap itself in so polar a crystal, and no distortion that would trap it was calculated. It isn't known whether the defect can turn negative. At a charge of +2 the electron has a wide orbital made of the band's own states, so that electron's energy is counted from the conduction-band bottom, and moves with it from r²SCAN to HSE06. It isn't clear whether one of its orbitals shifts with a band edge from r²SCAN to HSE06, which leaves its level (+3/+2) unsettled.", "At a charge of +4, it has 5 O at 1.67 to 2.01 Å, and one O atom has moved 2.0 Å towards it. At a charge of +3, with one unpaired electron and 56% of the atoms' spin on two Mo, it has 5 O at 1.71 to 2.02 Å, and one O atom has moved 1.6 Å towards it. At a charge of +5, with one unpaired electron and 82% of the atoms' spin on one Mo, it has 5 O at 1.75 to 2.04 Å, and one O atom has moved 1.3 Å towards it. At a charge of +2, it has 5 O at 1.71 to 2.03 Å, and one O atom has moved 1.6 Å towards it. At a charge of +6, it has 5 O at 1.75 to 1.95 Å, and one O atom has moved 1.6 Å towards it.", "These energies put the crystal 14 meV per atom above its competing phases of other formulas, which is within the functional's error, so it is taken as level with them, which narrows the chemical potentials' range or fixes them. From its element at 0 K, whatever else that would form, it costs 4.62 eV less.", "Where Mo has a partly filled d or f shell, its levels are less sure, since r²SCAN misplaces such a shell. At a charge of +6 the correction for the cell's size is 2.9 eV. It takes the charge as a point, and hasn't been tested here at so high a charge, so what rests on that state is less sure than usual.", "These further numbers aren't settled. With a calculated band mass of 1.1 free-electron masses, a hydrogen-like model would bind the electron at a charge of +1 by roughly 0.15 eV.", "Whether a charge more negative than +1 is stable isn't known, since that turns on an energy that this method can't give.", "These numbers aren't settled, and are only for information. With the Fermi level at the valence-band top, the formation energy came out at −0.07 eV at a charge of +2, 3.07 eV or less at +1 and 6.33 eV or less at 0. A bound isn't a run's energy, but that of the next charge with a weakly bound carrier added.", "O₂ is taken as no richer than at 1000 K and 1 bar, and all else is at 0 K. With the Fermi level near enough to the valence-band top its energy is below zero, so it would form until it had pushed the Fermi level back.", "The size correction reaches 2.9 eV, so the energy at a charge of +6, +5 and +4 is less sure. Each charge's spin was chosen at a k-point that splits degenerate levels, and in PBEsol unless another came close there, so a higher one may be the true one. Only its likeliest places were calculated, so a lower one may have been missed. Only the nearest neighbours are listed, so longer bonds may be left out. In such a compound of Mo and Nb, HSE06's gap may be too wide as well as too narrow, and the levels' depths err with it. The edges' error also passes into the formation energies of charged states, and of those with a shallow or localised carrier.", "At some charges this defect may be lower with a carrier that traps itself beside it, since such a trap wasn't sought at every charge. So the values that this is likeliest to change aren't given, and the others are for the structures that were found.", "At one or more charges, the potentials at the distant atoms, on which the correction for the supercell's size is aligned, disagree among themselves. So that correction is unusually uncertain there, and the values that it's likeliest to spoil aren't given."]}, "run_times": {"this_property": ["Our DFT code, r²SCAN single point (11 atoms, 60 k-points): 9 s on 4 vCPUs (AMD EPYC).", "Our DFT code, HSE06 single point with band energies (11 atoms, 60 k-points, bands at 4 k-points): 82 s on 16 vCPUs (AMD EPYC).", "Our DFT code, r²SCAN single point with band energies (11 atoms, 128 k-points, bands at 4 k-points): 18 s on 4 vCPUs (AMD EPYC).", "Our DFT code, r²SCAN DFPT Γ-point phonons, permittivity and Born charges with their ground state (11 atoms, 112 k-points, further k-points of its own for the field's response): 43 s on 16 vCPUs (AMD EPYC).", "pydefect, finite-size charge corrections, 21 runs: 2 to 4 s each on 4 vCPUs (AMD EPYC), summing to 65 s.", "Our DFT code, r²SCAN single point, 6 runs (1 k-point): from 46 s (88 atoms) to 2.6 min (89 atoms, spin-polarised, charged cell) on 4 vCPUs (Intel Xeon), summing to 9.5 min.", "Its runs, timed or not, include those on the perfect crystal, and any on an element, but not those behind its hull of competing phases."]}}